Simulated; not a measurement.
{"film": "amorphous In–Ga–Zn oxide (In:Ga:Zn = 2:3:1)", "defect": "one added H", "method": "Plane-wave PAW DFT in VASP 6.6.1, with the potentials In_d, Ga_d_GW, Zn, O and H, at 450 eV, in a periodic amorphous cell of about 72 metal atoms, made self-consistent at the one k-point (¼, ¼, ¼). Each run begins with a rough one in PBEsol, which in a charged cell gives a BRMIX warning, as it starts from neutral atoms. Every run is a single point at a structure that r²SCAN relaxed in our DFT code, in a cell that a learned potential had quenched. A defect's structure is a minimum from a search about one site. It needn't be the lowest there, nor its charge the stable one. The cell has one defect for about 100 O, and a uniform background cancels any charge. Its O are matched to the perfect film's by the least movement, which also names any vacant site, and a distance from the defect is from the nearest of that site and its H. r²SCAN and LAK are meta-GGAs, and HSE06 is a screened hybrid. A shift is a core electron's binding energy, as XPS sees it, less its element's mean in the perfect cell. An initial-state shift has no hole, and is that of the depth of r²SCAN's 1s level, for the metals too. A shift with the hole comes from the cost in total energy of taking an electron from one atom's O 1s, In 3d, Ga 2p or Zn 2p shell and out of the cell, while the valence electrons relax, without spin, and the atoms and the other core electrons are held. That cost less the 1s level's depth is set against its mean over eight O, or two atoms of that metal, drawn at random from the perfect cell, and the difference is added to the initial-state shift. A defect's cell is aligned with the perfect one on the levels of the half of the atoms that lie furthest from the defect. The atoms described are any hydroxyl's O, the nearest metal to any H on metal and, where electrons are trapped, the nearby metal or pair of metals whose spheres gain most s electrons in r²SCAN. Beside an H, those must also match the metals that hold the electrons in our DFT code. If that leaves no O or no metal, the most changed one is added, which is that within 4 Å whose 1s level the defect moves most, up or down. In, Ga and Zn count as bonded to O within 2.65, 2.35 and 2.5 Å, and to H within 2.45, 2.2 and 2.25, and H to O within 1.3.", "film's_making": "The film is modelled by 8 cubic, periodic and stoichiometric cells of 174 atoms, with no surface and no hydrogen of their own. A learned potential cooled each from a melt, at 10 K/ps from 1,900 to 700 K, at no pressure. r²SCAN relaxed the cells to zero pressure, though a cube keeps a shear stress of about 1 GPa, and aged them: it put a vacancy (neutral, and +2) or a proton at each O, or a hydride beside each metal atom, relaxed, undid that and relaxed again, and kept any form that was over 0.04 eV lower with no O–O or metal–metal bond. A wider search can still find lower ones. A sputtered or ALD film isn't made so, and its structure may differ.", "known_errors": "An initial-state shift can have the wrong sign beside a defect: in our first 450 or so defects, r²SCAN's hole added 0.4 to 1.0 eV at a hydroxyl, and took 0.3 to 1.0 eV from a metal with trapped electrons, 0.2 ± 0.1 from a hydride's metal and 0.1 ± 0.2 from an O beside a vacancy. Beside a charged defect that was alone, with no free carriers, the shifts would be roughly 0.2 eV higher for each positive charge and lower for each negative one, which can be 100% of them, and that isn't added. The few drawn atoms leave the zero of the shifts with a hole unsure by about 0.04 eV, or 8% of a shift of 0.5 eV. In five defects' cells, a cutoff of 600 eV or four k-points moved r²SCAN's shifts by at most 0.01 eV, or 2% of their mean size. Between gases, such shifts were within about 5% of those of PySCF with all electrons, though each metal had only two or three gases. No larger cell was tried, and no second code has repeated a film.", "lab_check": "Against hydroxyls' measured O 1s shifts in eight crystalline hydroxides and oxyhydroxides, r²SCAN's were 14% (0.16 eV) off on average, mostly too small, which passes our bar of 25%. LAK's and HSE06's were 12% off. In amorphous InGaZnO₄, ZnGa₂O₄ and ZnAl₂O₄, seven separations of O 1s from a metal's line, less the same in that metal's own oxide, were 92% (0.23 eV) off in r²SCAN, which misses that bar, though the sources themselves scatter by 0.1 to 0.3 eV. The shifts of metal–metal bonds in GaSe and InSe had the right sign and were 33% too small, but are too few for a test. No shift at a vacancy or a hydride was checked.", "series": "XPS shifts: added H atoms in amorphous In–Ga–Zn oxide (In:Ga:Zn = 2:3:1)", "cell": {"name": "cell 5, site 133", "atoms_with_no_defect": "In24 Ga36 Zn12 O102", "side_Å": 12.95, "film's_density_g/cm³": 5.81}, "charge": "+1", "hydrogen_is": "a hydroxyl", "atoms_within_4_Å_of_the_defect_or_described_below,_by_their_numbers_in_this_cell,_xyz_in_Å": "H 174: 0.00 0.00 0.00; O 133: 0.72 0.22 0.63; O 139: -1.55 -0.17 -0.91; Ga 47: 2.45 0.15 -0.17; In 10: -2.45 0.38 0.96; O 91: -1.52 -1.19 1.94; In 16: 1.22 -1.31 2.22; O 81: 0.60 -2.73 0.79; O 105: -1.52 2.23 1.42; Zn 68: 0.33 1.89 2.38; O 74: -0.28 2.75 -1.33; Ga 30: -1.82 -1.84 -1.70; In 15: -1.68 1.47 -2.26; O 138: 2.69 -1.39 -1.20; O 127: 2.67 1.50 -1.33; O 95: 3.17 -0.44 1.43; O 106: -0.28 -2.85 -2.18; O 144: 1.45 0.57 3.29; In 5: 1.51 -3.13 -1.11; O 150: 0.81 3.36 1.26; In 2: -1.35 -3.26 1.10; Ga 39: 1.53 2.82 -1.84; Ga 46: -0.78 3.62 0.29; O 93: -0.84 0.33 -3.74; O 116: -2.80 -2.67 -0.35", "atoms": [{"line": "O 1s of atom 133", "is": "a hydroxyl's O", "neighbours_(and_how_many_O_each_metal_has)": "Ga at 1.91 Å (4 O), In at 2.25 Å (5 O), Zn at 2.45 Å (5 O); H at 0.982 Å", "from_the_defect_Å": 0.98, "in_the_perfect_film": "Ga at 1.89 Å (4 O), Zn at 2.11 Å (5 O), In at 2.19 Å (6 O), In at 2.43 Å (5 O)", "moved_from_there_Å": 0.39, "initial-state_shift_in_r²SCAN_eV": 0.36, "of_which_the_change_from_the_perfect_film_eV": 0.97, "shift_with_the_hole_eV": {"r²SCAN": 0.95, "LAK": 1.08, "HSE06": 0.97}}, {"line": "Zn 2p of atom 68", "is": "the most changed metal within 4 Å", "neighbours": "O at 1.91, 1.95, 2.10, 2.11 and 2.45 Å; nearest metal Ga at 2.93 Å", "from_the_defect_Å": 3.05, "in_the_perfect_film": "O at 1.92, 1.98, 2.11, 2.11 and 2.23 Å; nearest metal Ga at 2.92 Å", "moved_from_there_Å": 0.11, "initial-state_shift_in_r²SCAN_eV": -0.19, "of_which_the_change_from_the_perfect_film_eV": 0.26, "shift_with_the_hole_eV": {"r²SCAN": -0.12, "LAK": -0.09, "HSE06": -0.13}}], "other_atoms_within_4_Å": {"columns": "the atom (and its neighbours), its distance from the defect in Å, its initial-state shift in r²SCAN, and the change in that from the perfect film, in eV", "rows": ["O 139 (In2Ga) 1.80 0.29 0.43", "Ga 47 (4 O) 2.46 -0.31 0.20", "In 10 (5 O) 2.66 0.47 0.24", "O 91 (In2Ga) 2.74 0.09 0.20", "In 16 (5 O, was 6 O) 2.85 0.32 0.19", "O 81 (In3) 2.91 -0.36 0.09", "O 105 (In2GaZn) 3.05 0.33 0.14", "O 74 (InGa2) 3.07 0.26 -0.01", "Ga 30 (4 O) 3.10 0.22 0.20", "In 15 (5 O) 3.17 -0.12 0.08", "O 138 (InGaZn) 3.26 -0.18 0.23", "O 127 (Ga2) 3.34 -0.55 0.08", "O 95 (InGa2Zn) 3.50 -0.35 0.28", "O 106 (In3Ga) 3.60 0.42 -0.05", "O 144 (InGa2Zn) 3.64 0.35 0.34", "In 5 (5 O) 3.65 0.01 0.08", "O 150 (InGaZn) 3.68 -1.03 -0.04", "In 2 (6 O) 3.70 0.11 0.03", "Ga 39 (4 O) 3.70 -0.15 0.05", "Ga 46 (5 O, was 4 O) 3.72 0.05 0.03", "O 93 (In2Ga) 3.84 -0.26 0.14", "O 116 (InGa2) 3.88 -0.17 0.10"]}, "initial-state_shifts_in_r²SCAN_of_the_cell's_101_O_other_than_a_hydroxyl's": {"mean_change_from_the_perfect_film_of_the_13_within_4_Å_eV": 0.15, "greatest_eV": {"here": 1.04, "at_the_same_sites_in_the_perfect_film": 1.01}, "number_over_+0.8_eV": {"here": 1, "at_the_same_sites_in_the_perfect_film": 2}}, "rough_addition_to_the_shifts_beside_the_defect_if_it_were_alone,_with_no_background_or_free_carriers,_as_a_point_charge_in_the_film's_calculated_static_permittivity_eV": 0.2, "mean_seconds_for_one_hole_on_16_vCPUs,_with_the_last_two_starting_from_r²SCAN's_orbitals": {"the start in PBEsol": 289, "r²SCAN": 448, "LAK": 534, "HSE06": 2805}, "run_times": ["r²SCAN ground state, with core levels and field gradients, in VASP, 2 runs (174 to 175 atoms): 768 to 774 s each on 16 vCPUs (AMD EPYC, Intel Xeon).", "single points with a core hole in r²SCAN, then LAK, then HSE06, in VASP, 2 runs (175 atoms): 4,031 to 4,126 s each on 16 vCPUs (AMD EPYC, Intel Xeon).", "LAK ground state, with core levels and field gradients, in VASP (175 atoms): 870 s on 16 vCPUs (AMD EPYC).", "HSE06 ground state, with core levels and field gradients, in VASP (175 atoms): 3,451 s on 16 vCPUs (AMD EPYC)."]}